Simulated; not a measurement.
{"formula": "Zn5Te4Se", "space_group": "P3m1", "property": "spin–orbit splittings at the band edges", "method": {"name": "r²SCAN with spin–orbit coupling", "program": "dft", "known_error": "In our tests on 11 semiconductors with no atom heavier than tellurium, r²SCAN's split-off energies were typically 5% under the measured ones (in Carrier and Wei, arXiv:cond-mat/0403409), while its gaps are usually too narrow, and its spin splittings have had only one test against measurement (Sakano et al., arXiv:1205.3005)."}, "notes": ["The bands, and so the gap, were made self-consistent with spin–orbit coupling, with no atom moved.", "The remaining notes are on the crystal's structure and ground state.", "Without spin–orbit coupling, a narrow gap in r²SCAN+rVV10 of a compound of Sb, Te, Hg or Tl can be too wide as well as too narrow.", "With spin–orbit coupling a gap in r²SCAN+rVV10 is usually too narrow, so it needn't be nearer the real one than the gap without."], "caution": "The crystal's structure or ground state is in some doubt; see the notes after the results.", "structure": {"cell": {"a": 4.231, "c": 34.802}, "sites": [["Zn", "1a", 0, 0, 0], ["Zn", "1a", 0, 0, 0.193], ["Zn", "1a", 0, 0, 0.3863], ["Zn", "1a", 0, 0, 0.5911], ["Zn", "1a", 0, 0, 0.7955], ["Zn", "1b", "1/3", "2/3", 0.1024], ["Zn", "1b", "1/3", "2/3", 0.2957], ["Zn", "1b", "1/3", "2/3", 0.4888], ["Zn", "1b", "1/3", "2/3", 0.6933], ["Zn", "1b", "1/3", "2/3", 0.8978], ["Te", "1a", 0, 0, 0.0756], ["Te", "1a", 0, 0, 0.2689], ["Te", "1a", 0, 0, 0.4622], ["Te", "1a", 0, 0, 0.6666], ["Te", "1a", 0, 0, 0.8711], ["Te", "1b", "1/3", "2/3", 0.5644], ["Te", "1b", "1/3", "2/3", 0.7689], ["Te", "1b", "1/3", "2/3", 0.9733], ["Se", "1b", "1/3", "2/3", 0.1728], ["Se", "1b", "1/3", "2/3", 0.3661]], "relaxed_in": "r²SCAN+rVV10", "starting_structure": "a calculated one from the Alexandria database"}, "values": {"r²SCAN_gap_without_the_coupling_eV": 1.06, "r²SCAN_gap_with_the_coupling_eV": 0.79, "valence_top_at": "Γ", "conduction_bottom_at": "Γ", "valence_spin_splitting_meV": 0, "valence_spin_splitting_coefficient_α_eV_Å": "under 0.05", "conduction_spin_splitting_meV": 0, "conduction_spin_splitting_coefficient_α_eV_Å": 0.08}, "ground_state": {"method": "r²SCAN+rVV10", "program": "dft", "energy_above_hull_meV_per_atom": 23, "magnetic_order": "none"}, "notes_on_the_results": {"notes": ["Without the coupling, neither edge is a threefold level that lies clear of the other bands, so no split-off energy is given.", "Spins at the valence edge: the band's two branches lie within 1 meV of each other. Near Γ they have no splitting that is linear in k, or one with a coefficient under 0.05 eV Å.", "Spins at the conduction edge: the band's two branches lie within 1 meV of each other. Near Γ they part by 2αk, with a linear coefficient α of 0.08 eV Å across [0 0 1] and next to nothing along it. The spins circle round the point at right angles to k, in Rashba's pattern. Their component along any one axis makes up at most 50% of their squared length, with each direction of k weighted by its splitting squared. Rashba's pattern makes up 100% of the spins' squared length, with the same weights.", "The remaining notes are on the crystal's structure and ground state.", "The ground state's band edges weren't searched for again with spin–orbit coupling, so its gap with that may be too wide."]}, "run_times": {"this_property": ["r²SCAN single point, 2 runs (20 atoms): 16 s (36 k-points) and 90 s (144 k-points) on 4 vCPUs (Intel Xeon).", "r²SCAN single point with band energies, 2 runs (20 atoms, 36 k-points): 18 s (bands at 6 k-points) and 75 s (bands at 26 k-points) on 4 vCPUs.", "r²SCAN+SOC single point with band energies (20 atoms, 36 k-points, with a search for the band edges over many further k-points): 98 s on 16 vCPUs (AMD EPYC).", "Together these used 39 vCPU-minutes."]}}